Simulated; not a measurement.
{"formula": "RbThBS4", "space_group": "P2_1/m", "property": "band gap", "method": {"name": "HSE06, without phonons or spin–orbit coupling, but for the values that name the coupling", "program": "dft", "known_error": "In our tests on 150 semiconductors to which it gave 1 to 4 eV, HSE06 missed the measured gap by 0.3 eV on average, and was up to about 1 eV too narrow in ionic ones."}, "notes": ["HSE06's band edges were sought on its k-mesh, at points where the ground state's bands lie at or near their edges, and where its own levels pointed to a narrower gap. So a place that symmetry doesn't fix is usually taken from those bands, and is only rough.", "The change that spin–orbit coupling makes to the gap is from HSE06 made self-consistent with it.", "Coordinates of k are in the reciprocal axes of the conventional cell."], "structure": {"cell": {"a": 6.159, "b": 6.425, "c": 9.112, "beta": 109.33}, "sites": [["Rb", "2e", 0.2228, 0.25, 0.4353], ["Th", "2e", 0.2609, 0.25, 0.9484], ["B", "2e", 0.6969, 0.25, 0.825], ["S", "2e", 0.8784, 0.25, 0.0491], ["S", "2e", 0.8769, 0.25, 0.688], ["S", "4f", 0.5018, 0.5074, 0.2119]], "relaxed_in": "r²SCAN", "starting_structure": "a calculated one from the Alexandria database"}, "values": {"band_gap_eV": 3.19, "gap_type": "indirect", "valence_top_at": "Γ", "conduction_bottom_at": "near k = (0.38, 0, −0.2)", "least_direct_gap_eV": 3.39, "least_direct_gap_at": "near k = (0.22, 0, −0.08)", "band_gap_with_spin_orbit_eV": 3.17, "least_direct_gap_with_spin_orbit_eV": 3.38}, "ground_state": {"method": "r²SCAN", "program": "dft", "energy_above_hull_meV_per_atom": 15, "band_gap_eV": 2.73, "band_gap_with_spin_orbit_eV": 2.71, "magnetic_order": "none"}, "run_times": {"this_property": ["HSE06 single point with band energies, 2 runs (14 atoms): 16 s (12 k-points, bands at 2 k-points) and 23 s (30 k-points, bands at 8 k-points) on 16 vCPUs (Intel Xeon).", "HSE06+SOC single point with band energies (14 atoms, 12 k-points, bands at 2 k-points): 2.2 min on 16 vCPUs (Intel Xeon).", "Together these used 46 vCPU-minutes."]}}